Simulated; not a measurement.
{"formula": "Hf2Cu3Au", "space_group": "P4mm", "property": "electric field gradients and quadrupole couplings", "method": {"name": "r²SCAN", "program": "dft", "known_error": "These runs use the DFT code's usual PAW data, as the ground state did."}, "notes": ["The gradients are for atoms at rest. Vzz is the tensor's principal value of largest size. A coupling is the size of eQVzz/h, for the isotope's tabulated quadrupole moment Q (Stone, IAEA, INDC(NDS)-0833, 2021). A site's number counts its element's sites in the structure's order.", "Spin–orbit coupling is left out, which can move the gradients at and beside Hf and Au. In our tests it moved some heavy elements' by next to nothing, and Bi's in Bi₂Se₃ by over half.", "The gradients are those of the magnetic state, whose order, uneven filling of the orbitals or slight distortion can give a site a gradient or an asymmetry that the structure's symmetry forbids. Where it makes a site's atoms differ, the largest is given. An NQR line leaves out the hyperfine field of that order, which would split it."], "caution": "The crystal's structure or ground state is in some doubt; see the notes after the results.", "values": {"sites": {"Hf1": {"Vzz_1e21_V_per_m2": 8.45, "asymmetry": 0.0, "isotope": "177Hf", "quadrupole_coupling_size_MHz": 689, "highest_NQR_line_MHz": 148}, "Hf2": {"Vzz_1e21_V_per_m2": 5.45, "asymmetry": 0.0, "isotope": "177Hf", "quadrupole_coupling_size_MHz": 444, "highest_NQR_line_MHz": 95.2}, "Cu1": {"Vzz_1e21_V_per_m2": 1.8, "asymmetry": 0.0, "isotope": "63Cu", "quadrupole_coupling_size_MHz": 9.58, "highest_NQR_line_MHz": 4.79}, "Cu2": {"Vzz_1e21_V_per_m2": 0.12, "asymmetry": 0.0, "isotope": "63Cu", "quadrupole_coupling_size_MHz": 0.654, "highest_NQR_line_MHz": 0.327}, "Cu3": {"Vzz_1e21_V_per_m2": 3.57, "asymmetry": 0.0, "isotope": "63Cu", "quadrupole_coupling_size_MHz": 19.0, "highest_NQR_line_MHz": 9.49}, "Au": {"Vzz_1e21_V_per_m2": -3.89, "asymmetry": 0.0, "Vzz_axis": "along c (along its bonds to Cu and Hf)", "isotope": "197Au", "quadrupole_coupling_size_MHz": 51.4, "highest_NQR_line_MHz": 25.7}}}, "structure": {"cell": {"a": 3.343, "c": 8.487}, "sites": [["Hf", "1a", 0, 0, 0], ["Hf", "1b", 0.5, 0.5, 0.4847], ["Cu", "1a", 0, 0, 0.3152], ["Cu", "1a", 0, 0, 0.6529], ["Cu", "1b", 0.5, 0.5, 0.1719], ["Au", "1b", 0.5, 0.5, 0.8148]], "relaxed_in": "r²SCAN", "starting_structure": "a calculated one from the Open Quantum Materials Database"}, "ground_state": {"method": "r²SCAN", "program": "dft", "energy_above_hull_meV_per_atom": 74, "magnetic_order": "ferromagnetic", "kind_of_order_is_decided_in_this_method": false}, "notes_on_the_results": {"notes": ["By Löwdin's projections in the DFT code, Au's d orbitals hold 9.52 electrons, and dxy + dx²−y² − (dxz + dyz)/2 − dz² is +0.07, with z along the axis of Vzz. These counts move charge from anions to cations, so they compare only between sites with like neighbours, and to about 0.03 electron. A positive imbalance makes Vzz more positive, but uneven p orbitals, which aren't counted, often outweigh it.", "The gradient at Au is less sure than the known error says. Those of linear gold(I) were 11 to 38% too small, and those of square-planar gold(III) up to 1.9 mm/s off, most of all where the measured one is near zero.", "At Hf1, Hf2, Cu1, Cu2 and Cu3, a coarser mesh of k-points may change the gradient by up to a quarter, or by 0.04 × 10²¹ V/m² where it is small.", "The remaining notes are on the crystal's structure and ground state.", "The magnetic order is undecided, since a rougher run with opposed spins, which are slight within the atomic spheres, ended near or below parallel spins and wasn't followed up. DFT often gives a metal weak moments that the real one lacks, so this one's may not be real."]}, "run_times": {"this_property": ["r²SCAN single point with electric field gradients (6 atoms, 4,046 k-points, spin-polarised): 47 s on 16 vCPUs (Intel Xeon).", "r²SCAN single point with electric field gradients on a coarser k-mesh as a check (6 atoms, 1,960 k-points, spin-polarised): 2.6 min on 4 vCPUs (Intel Xeon).", "r²SCAN single point (6 atoms, 968 k-points, spin-polarised): 2.6 min on 4 vCPUs (AMD EPYC).", "Together these used 33 vCPU-minutes."]}}